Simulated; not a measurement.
{"material": "amorphous Ge₁₆Sb₁₀As₆S₆₈", "family": "infrared chalcogenide glasses", "design": {"base": "S", "second": "Sb", "second_percent": 10, "third": "As", "third_percent": 6, "fourth": "Ge", "fourth_percent": 16}, "nominal_atomic_percent": {"As": 6.0, "Ge": 16.0, "S": 68.0, "Sb": 10.0}, "method": "One cell of this glass, which learned potentials quenched from the melt and DFT then relaxed. One cell's values scatter about the glass's. The melts were cooled under a load, which was chosen to bring six trial glasses near their measured densities. So fast a quench leaves more disorder than a real glass has, and the composition may really crystallise or unmix. VASP then calculated the cells in r²SCAN+rVV10 at one k-point, without spin. A learned potential proposes how the ions follow a strain or a field, and directions in which it slides are pinned. That can leave one cell's modulus a fifth too high. The moduli are Voigt's averages, an upper bound. Neighbours are counted within 0.4 Å of the sum of their covalent radii but not across four-membered rings, and their means are over the atoms. The mean bond length averages each kind of bond's median. The formation energy is from the elements' crystals and molecules, with no correction. The electrons' responses are plain r²SCAN's. The spectrum is of independent electrons on a finer mesh, with the empty bands raised by HSE06's shift. Tauc's line is fitted where α is 100,000 to 400,000 per cm. The index is at 1550 nm, from that spectrum alone. The index leaves out the defects' absorption, below the Tauc gap or under 0.25 eV in r²SCAN. A nearly gapless cell's index can be a fifth from the others'.", "check_against_measurements": {"summary": "Against measurements on chalcogenide films and glasses, this method's mean error, and its root-mean-square error in a change, were: density 3% low and 4% (32 cases, and 1 with no value); Young's modulus 14% low and 20% (32 cases); index 7% high and 11% (18 cases); dielectric constant κ 4% high and 24% (8 cases, and 2 with no value); Tauc gap 22% low and 29% (27 cases). Over amorphous materials of all sorts, they were 1% high and 2% for 50 bond lengths, and 1% high and 13% for 53 coordination numbers. Between like materials the Tauc gap did no better than predicting no change. There were too few cases to judge dielectric constant κ. No formation energy or thermal conductivity was compared.", "properties": {"density": {"bar": "met", "least_change_taken_as_resolved": "10%"}, "Young's modulus": {"bar": "missed, with an error in a change of 20%, against a bar of 13% and 44% for predicting no change", "least_change_taken_as_resolved": "22%"}, "refractive index": {"bar": "missed, with an error in a change of 11%, against a bar of 3.5% and 22% for predicting no change", "least_change_taken_as_resolved": "13%"}, "mean bond length": {"bar": "missed, with an error in a change of 2.7% among films, against a bar of 2% and 22% for predicting no change", "least_change_taken_as_resolved": "4%"}, "mean coordination number": {"bar": "missed, with an error in a change of 13% (15% among films), against a bar of 10% and 69% for predicting no change", "least_change_taken_as_resolved": "17%"}}, "failed": {"Tauc gap, between like materials": "an error in a change of 29%, against a bar of 9% and 24% for predicting no change"}}, "atoms_in_the_cell": {"As": 6, "Ge": 16, "S": 68, "Sb": 10}, "density_g_per_cm3": 3.019, "youngs_modulus_gpa": 14.751, "mean_coordination": 2.52, "mean_bond_length_angstrom": 2.29, "formation_energy_ev_per_atom": -0.194, "bulk_modulus_gpa": 9.646, "shear_modulus_gpa": 5.924, "failures": [], "structure_from_the_learned_potential": {"cubic_cell_side_angstrom": 13.969, "positions_angstrom": {"As": [[5.037, 5.071, 5.743], [1.554, 12.689, 0.077], [11.781, 5.483, 3.507], [6.128, 1.52, 6.671], [7.046, 10.102, 4.137], [2.015, 4.55, 8.637]], "Ge": [[12.974, 9.934, 6.313], [7.276, 0.715, 10.842], [12.067, 0.56, 3.731], [4.469, 1.442, 0.731], [1.537, 6.006, 12.052], [10.501, 1.935, 1.733], [8.472, 5.216, 6.346], [7.724, 2.018, 0.099], [10.772, 7.527, 5.52], [9.985, 8.884, 12.235], [2.288, 3.795, 0.5], [8.125, 11.299, 10.371], [12.101, 9.433, 9.577], [3.729, 10.016, 0.028], [12.729, 10.776, 12.746], [10.695, 2.787, 10.488]], "S": [[3.298, 6.382, 8.184], [13.288, 12.685, 13.698], [4.267, 9.016, 6.644], [5.331, 13.199, 4.205], [9.252, 1.143, 9.775], [4.783, 13.717, 6.166], [10.432, 10.377, 8.394], [12.344, 1.788, 11.577], [8.069, 0.424, 6.629], [12.809, 6.557, 1.802], [3.643, 6.3, 4.475], [9.857, 0.777, 3.515], [7.915, 3.914, 1.317], [6.532, 11.092, 8.838], [4.5, 3.612, 0.268], [11.291, 0.44, 6.791], [1.55, 8.098, 11.304], [2.943, 11.103, 8.975], [4.657, 8.15, 13.28], [4.994, 11.234, 4.024], [9.777, 7.523, 13.956], [13.326, 10.978, 10.597], [2.809, 1.148, 2.288], [12.696, 1.837, 1.976], [0.986, 4.089, 6.639], [3.435, 10.837, 7.004], [8.26, 11.227, 2.59], [10.223, 4.432, 11.867], [0.565, 1.455, 9.006], [7.613, 12.796, 11.993], [6.904, 2.53, 12.063], [13.422, 11.96, 7.07], [12.646, 12.429, 3.503], [11.315, 3.55, 8.521], [6.543, 2.352, 4.616], [12.707, 1.443, 5.712], [1.657, 5.899, 0.321], [2.012, 3.03, 2.585], [11.002, 9.717, 5.263], [10.512, 10.907, 13.014], [4.091, 0.235, 12.862], [9.959, 4.089, 1.436], [7.751, 3.901, 7.979], [2.223, 11.041, 12.652], [11.404, 7.808, 10.895], [2.45, 9.604, 1.816], [6.448, 0.685, 1.35], [9.81, 3.765, 5.27], [6.262, 8.53, 2.712], [5.448, 0.447, 9.583], [1.267, 2.408, 13.098], [13.27, 8.424, 7.95], [13.388, 8.94, 13.778], [3.673, 3.014, 8.291], [4.804, 3.348, 4.252], [3.582, 5.372, 11.309], [0.536, 9.793, 4.677], [9.866, 6.751, 3.621], [9.549, 6.964, 7.272], [8.037, 9.227, 11.201], [13.702, 5.17, 11.101], [2.063, 11.593, 2.091], [6.937, 6.059, 4.978], [9.669, 0.988, 13.869], [1.752, 0.293, 10.229], [12.714, 6.472, 5.365], [10.022, 12.047, 9.485], [5.319, 11.468, 0.483]], "Sb": [[7.173, 9.851, 0.845], [1.964, 1.854, 6.953], [9.594, 2.298, 7.212], [3.132, 1.982, 11.403], [3.927, 7.795, 10.868], [12.475, 3.885, 12.848], [11.54, 8.615, 1.433], [0.698, 12.231, 4.934], [2.357, 7.474, 6.214], [4.85, 12.029, 10.329]]}}, "structure_relaxed_by_dft": {"cubic_cell_side_angstrom": 14.02, "positions_angstrom": {"As": [[4.948, 5.002, 5.555], [1.527, 12.745, 0.104], [11.873, 5.506, 3.59], [6.064, 1.576, 6.386], [7.179, 10.013, 4.049], [2.111, 4.639, 8.567]], "Ge": [[13.069, 9.966, 6.399], [7.306, 0.714, 10.873], [12.132, 0.582, 3.79], [4.483, 1.451, 0.729], [1.488, 5.98, 12.073], [10.549, 1.953, 1.782], [8.444, 5.24, 6.475], [7.775, 2.057, 0.078], [10.819, 7.522, 5.636], [10.009, 8.881, 12.318], [2.182, 3.747, 0.542], [8.081, 11.3, 10.482], [12.146, 9.468, 9.661], [3.697, 10.035, 0.069], [12.732, 10.818, 12.873], [10.72, 2.775, 10.536]], "S": [[3.53, 6.372, 8.108], [13.284, 12.744, 13.796], [4.381, 9.123, 6.859], [5.46, 13.136, 3.871], [9.292, 1.116, 9.813], [4.671, 13.969, 5.606], [10.461, 10.402, 8.481], [12.335, 1.77, 11.675], [7.988, 0.465, 6.578], [12.865, 6.663, 1.934], [3.634, 6.427, 4.409], [9.918, 0.801, 3.581], [7.969, 3.963, 1.288], [6.496, 11.046, 8.934], [4.398, 3.6, 0.15], [11.251, 0.434, 6.822], [1.47, 8.083, 11.343], [3.01, 11.755, 8.497], [4.502, 8.074, 13.426], [5.14, 11.15, 3.889], [9.83, 7.488, 0.01], [13.332, 11.025, 10.717], [2.845, 1.134, 2.314], [12.755, 1.864, 2.006], [1.306, 3.933, 6.515], [3.856, 11.087, 6.741], [8.349, 11.14, 2.466], [10.227, 4.433, 11.896], [0.533, 1.477, 9.177], [7.526, 12.842, 12.062], [6.936, 2.543, 12.087], [13.441, 12.019, 7.136], [12.728, 12.496, 3.559], [11.336, 3.509, 8.548], [6.738, 2.539, 4.437], [12.723, 1.415, 5.824], [1.539, 5.85, 0.303], [2.057, 3.006, 2.661], [11.102, 9.712, 5.336], [10.5, 10.914, 13.109], [4.104, 0.208, 12.926], [10.006, 4.11, 1.487], [7.743, 3.868, 8.086], [2.165, 11.064, 12.757], [11.486, 7.835, 11.006], [2.429, 9.711, 1.89], [6.493, 0.736, 1.331], [9.818, 3.837, 5.375], [6.313, 8.445, 2.649], [5.586, 0.51, 9.488], [1.145, 2.298, 13.263], [13.36, 8.46, 8.049], [13.405, 8.997, 13.932], [3.724, 3.029, 8.575], [5.042, 3.484, 3.838], [3.544, 5.39, 11.316], [0.62, 9.863, 4.79], [9.933, 6.721, 3.724], [9.53, 7.022, 7.367], [8.058, 9.197, 11.252], [13.787, 5.026, 11.087], [2.154, 11.715, 2.141], [6.871, 6.199, 5.23], [9.704, 0.98, 13.974], [1.676, 0.277, 10.393], [12.737, 6.413, 5.534], [10.0, 12.033, 9.606], [5.339, 11.455, 0.39]], "Sb": [[7.169, 9.779, 0.759], [2.105, 1.721, 7.239], [9.546, 2.304, 7.266], [3.033, 1.986, 11.58], [3.877, 7.831, 10.984], [12.481, 3.901, 12.894], [11.519, 8.669, 1.502], [0.707, 12.321, 5.028], [2.478, 7.598, 6.263], [4.786, 12.236, 10.202]]}}, "run_times": ["melt and quench on a learned NEP in LAMMPS, and an anneal on PET-MAD-S 1.6, 6 runs (100 atoms): 687 to 743 s each on 4 vCPUs (Intel Xeon).", "r²SCAN+rVV10 relaxation in VASP, 6 runs (100 atoms): 503 to 1,958 s each on 16 vCPUs (Intel Xeon).", "r²SCAN response to a field in VASP, 4 runs (100 atoms): 974 to 2,862 s each on 16 vCPUs (AMD EPYC, Intel Xeon).", "r²SCAN+rVV10 force constants in VASP, 3 runs (100 atoms): 536 to 934 s each on 16 vCPUs (AMD EPYC, Intel Xeon).", "r²SCAN+rVV10 elastic constants in VASP, 6 runs (100 atoms): 620 to 1,100 s each on 16 vCPUs (AMD EPYC, Intel Xeon).", "HSE06 levels in VASP, 4 runs (100 atoms): 134 to 323 s each on 16 vCPUs (AMD EPYC, Intel Xeon).", "r²SCAN optical spectrum in VASP, 4 runs (100 atoms): 439 to 765 s each on 16 vCPUs (AMD EPYC, Intel Xeon)."]}